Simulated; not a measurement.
{"formula": "YTa3N6", "space_group": "P2_1/m", "property": "band gap under pressure", "method": {"name": "r²SCAN, from cells of slightly less and more volume with the shape and atoms relaxed, at 0 K", "program": "dft", "known_error": "In our tests of r²SCAN on nine mostly stiff crystals without moments, the gap's dE/d ln V was on average 1.0 eV from the measured one and its dE/dP 7 meV per GPa, though a soft crystal's error per GPa can be many times that."}, "notes": ["The slopes leave out spin–orbit coupling, which can change them."], "caution": "Some of these results are doubtful; see the notes after them.", "structure": {"cell": {"a": 8.531, "b": 3.151, "c": 8.862, "beta": 107.64}, "sites": [["Y", "2e", 0.0761, 0.25, 0.1959], ["Ta", "2e", 0.1641, 0.25, 0.5853], ["Ta", "2e", 0.4849, 0.25, 0.3273], ["Ta", "2e", 0.6807, 0.25, 0.0098], ["N", "2e", 0.1389, 0.25, 0.9496], ["N", "2e", 0.3866, 0.25, 0.5332], ["N", "2e", 0.4719, 0.25, 0.0956], ["N", "2e", 0.6928, 0.25, 0.767], ["N", "2e", 0.7542, 0.25, 0.2732], ["N", "2e", 0.9259, 0.25, 0.5918]], "relaxed_in": "r²SCAN", "starting_structure": "a calculated one from the Alexandria database"}, "values": {"gap_slope_with_pressure_meV_per_GPa": null, "gap_slope_with_log_volume_eV": null, "least_direct_gap_slope_with_log_volume_eV": null, "hydrostatic_bulk_modulus_GPa": 256}, "ground_state": {"method": "r²SCAN", "program": "dft", "energy_above_hull_meV_per_atom": 58, "band_gap_eV": 0.84, "band_gap_with_spin_orbit_eV": 0.82, "magnetic_order": "none"}, "notes_on_the_results": {"notes": ["With 2% less and more volume (steps of 0.02 in ln V), and the shape and atoms relaxed, the pressure changes by +5.38 and −4.86 GPa, which is a bulk modulus of 256 GPa. Each 1% of volume changes a by 0.36%, b by 0.27% and c by 0.37%, and the angles too.", "The r²SCAN gap changes by −42 meV when squeezed and by +53 meV when stretched. Those make no single slope. The squeezed side alone gives a dE/d ln V of 2.12 eV and the stretched side 2.64, and neither counts as a result.", "The least direct gap changes by −42 meV when squeezed and by +53 meV when stretched. Those make no single slope. The squeezed side alone gives a dE/d ln V of 2.12 eV and the stretched side 2.64, and neither counts as a result.", "Its elastic constants didn't settle whether the structure is mechanically stable, and these results are for it with its symmetry kept.", "The remaining notes are on the crystal's structure and ground state.", "At its size, the gap in r²SCAN is typically 20 to 40% too narrow, by our tests, and can be under half the real one."]}, "run_times": {"this_property": ["r²SCAN relaxation in a fixed cell, 9 runs (20 atoms, 180 k-points): from 21 s (3 steps) to 42 s (6 steps) on 16 vCPUs (AMD EPYC), summing to 4.2 min.", "r²SCAN single point with band energies, 3 runs (20 atoms, bands at 55 k-points): from 9 s to 11 s (both of those: 90 k-points) on 16 vCPUs (AMD EPYC), summing to 30 s.", "Together these used 74 vCPU-minutes."]}}